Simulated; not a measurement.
{"formula": "CaSc2Ga3", "space_group": "P4/mmm", "property": "optical response and colour of a metal", "method": {"name": "r²SCAN", "program": "dft", "known_error": "In our tests on 21 metals, its reflectance near 633 nm missed the measured one by 4 percentage points in the median, but by 19 to 28 in copper, TiN and AuAl₂, and in an earlier test by 38 in VN."}, "notes": ["The spectrum is that of independent particles, without local fields or spin–orbit coupling. The free electrons' damping isn't calculated, but taken as 0.1 eV. The transitions between bands are smeared by 0.1 eV, and their lifetimes, which would smooth peaks and dips, are left out.", "A reflectance is a flat surface's at normal incidence, and the colour is that of its mirror reflection in daylight. They and ε are means over polarisations. The film is free-standing and has that mean ε, and the sunlight is AM1.5G. The sphere is far smaller than the wavelength, and a value for a range is a mean over photon energy.", "The lowest plasmon is taken as the first energy at which ε₁ rises through zero with an ε₂ under 2, or under 5 if that zero is sharp. The strongest peak of energy loss can lie far higher. Over 8 eV ε₁ often grazes zero, so the plasmon can be many eV wide, and another zero could have counted. Its energy hasn't been tested against measurement."], "structure": {"cell": {"a": 3.447, "c": 10.262}, "sites": [["Ca", "1a", 0, 0, 0], ["Sc", "2g", 0, 0, 0.3429], ["Ga", "1d", 0.5, 0.5, 0.5], ["Ga", "2h", 0.5, 0.5, 0.1933]], "relaxed_in": "r²SCAN", "starting_structure": "a calculated one from the Alexandria database"}, "values": {"unscreened_plasma_energy_of_free_electrons_eV": 3.75, "least_unscreened_plasma_energy_over_polarisations_eV": 2.37, "polarisation_of_plasmon_and_onset": "across c", "lowest_plasmon_eV": 13.66, "interband_onset_eV": null, "reflectance_percent": {"450 nm": 55, "550 nm": 57, "633 nm": 55, "650 nm": 54}, "permittivity_at_633_nm": {"ε1": 1.2, "ε2": 23}, "interband_ε2": {"0.5 eV": 33, "0.75 eV": 40, "1 eV": 33, "1.25 eV": 36, "1.5 eV": 28, "2 eV": 23, "3 eV": 14, "5 eV": 6.7}, "colour_CIELAB": {"L*": 80, "a*": -1, "b*": 1, "C*": 2}, "sunlight_absorbed_by_an_opaque_piece_percent": 41, "daylight_through_a_10_nm_film_percent": 21, "width_of_hyperbolic_range_eV": 0.15, "absorption_of_a_small_sphere_in_water_um2_per_um3": {"400 to 700 nm": 15, "700 to 1350 nm": 4.7}, "mean_interband_ε2_from_800_to_2500_nm": 35}, "ground_state": {"method": "r²SCAN", "program": "dft", "energy_above_hull_meV_per_atom": 56, "magnetic_order": "none"}, "notes_on_the_results": {"notes": ["The free electrons' plasma energy is 3.75 eV (4.3 across c and 2.4 along c). The plasmon is given for light polarised across c, where the crystal conducts best. That polarisation's ε₁ first rises through zero at 0.70 eV, but with an ε₂ of 22 that is too damped to count as a plasmon. The lowest zero that is sharp, or has little loss, is the plasmon at 13.66 eV.", "Up to 8 eV, the mean ε₂ of the transitions between bands has a local peak of 41 at 0.7 eV. For light polarised across c, the ε₂ of the transitions between bands is already over 1 at 0.3 eV, the lowest energy that is looked at, so no onset is given. A clear window, in which it stays under 1 just above the plasmon, is looked for only where the plasmon lies under 5 eV.", "The absorption of a small sphere of it in water has no strong, clear peak between 0.5 and 5 eV, but rises to 76 μm² per μm³ by 5 eV. The sphere's plasmon needs ε₁ near −3.5 and a small ε₂.", "From 0.33 eV to 0.48 eV the crystal is hyperbolic: ε₁ is negative for one polarisation and positive for another, and in both larger in size than ε₂. The loss matters least at 0.40 eV, where ε is −72 + 34i across c and 66 + 48i along c. Its lower end is set by the positive ε₁, and just beyond it ε is 41 + 43i along c. Its upper end is set by the positive ε₁, and just beyond it ε is 73 + 78i along c."]}, "run_times": {"this_property": ["r²SCAN single point with independent-particle optics (6 atoms, 486 k-points, 89 bands, k·p interpolation between the k-points): 63 s on 4 vCPUs (AMD EPYC)."]}}